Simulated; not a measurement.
{"step": "Ti(NH)* → Ti* + NH*", "face": "TiN(100)", "about": "Part of a network of reactions for the thermal atomic layer deposition of TiN on itself. The slab was cut from the crystal at rev-vdW-DF2's lattice (a = 4.230 Å), and is 6.4 Å thick, with its lowest 50% of atoms held and N and Ti outermost. In rev-vdW-DF2 it had the lowest surface energy of 6 endings with the film's own formula, of 6 low-index faces that aren't polar, each in its smallest cell. In rev-vdW-DF2's tests of this slab with Cl, CO and an adatom, a finer k-mesh than the energies' moved an energy of adsorption by up to 0.03 eV (1.4%), a wider cell (where the site was the same) by 0.010 eV (0.5%), and more held layers by 0.12 eV (6.2%), where the percentages are of those energies' mean size. Its low work function can bring the program's warning of density in the vacuum, but 7.5 Å more vacuum moved the energies of NH₃, NH₂ and Br by under 0.001 eV (0.1% of their binding). Vibrations are taken on a rigid slab, so by the reduced mass the stretch of a bond to one of its N, other than H's, can be a quarter or more too low.", "method": "Plane-wave PAW DFT in our DFT code. rev-vdW-DF2 made the structures and vibrations, from starts that learned potentials proposed, and r²SCAN+rVV10, optB88-vdW and RPBE are single points on those structures. optB88-vdW is close kin to rev-vdW-DF2, so their agreement shows little, and RPBE has no dispersion, so it binds large fragments too weakly. A star marks what is adsorbed. Each fragment is alone in its cell on a clean face, where a film that grows is crowded and rough. Energies are electronic, with no zero-point energy unless they say so. The slab is Ti48N48, with its lowest 48 atoms held, in a cell of 1.07 nm² by 22.5 Å, with a dipole correction. Its k-mesh is 2×2 shifted for structures and 3×3 for energies, which are extrapolated from a Gaussian smearing of 0.2 eV. Each energy had a search for lower electronic states. rev-vdW-DF2's also tested for a magnet, and the other methods have spin only where it found one. Wavenumbers are with the slab held still, so by the reduced mass the stretch of a bond to one of its atoms is too low, by up to about half where that atom is much the lighter. Reactants and products are each at their lowest found, and apart, from runs that aren't among those timed here. Atoms count as bonded within 1.22 times the sum of their covalent radii plus 0.1 Å, and hollows of different stacking aren't told apart.", "search": "The learned potential PET-MAD began 18 scans and 40 guesses with the bonds half made, and refined the lowest, which it also tried at 24 other places. Another learned potential climbed from 32 copies of the lowest tops. DFT tried 2 of the lowest paths, and a lower one may exist. Moves between sites and conformers are taken to be faster than the step. One calculator jumped between all these structures, which is the likely cause of any warning on its trajectory's energy.", "known_errors": ["Against 15 barriers of small molecules on Ru, Rh, Ir and NiAl, derived from measurements (three are those of functionals that match molecular beams, one of them RPBE), the mean absolute error was 0.41 eV (46% of the mean size) in rev-vdW-DF2, 0.50 (55%) in r²SCAN+rVV10, 0.35 (39%) in optB88-vdW and 0.16 (18%) in RPBE. On average rev-vdW-DF2 put the 7 from the gas 0.56 eV (77%) too low, the 5 splittings on the surface 0.29 eV (31%) too low and the 3 recombinations 0.28 eV (22%) too high. In rev-vdW-DF2, 29 differences between them of over 0.2 eV (0.87 on average) were 58% off, and 86% had the right sign. So rev-vdW-DF2 missed our pass mark (0.2 eV and 25%, with differences under 50% off and 85% right in sign). RPBE met it. Trends between faces are barely tested. No measured case had a halogen, a precursor or a large ligand, or was on Mo or a silicide.", "In all 26 whole reactions that were checked against tabulated enthalpies (of metal halides, carbonyls and RuO₄), all four methods put the way from the gaseous precursor to the film too far uphill, by a mean 1.6 to 1.9 eV a molecule (47% to 57% of the mean size). Their spread doesn't show this error, and how it's shared among the steps is unknown.", "A random 162 steps were searched again on PET-MAD alone, about three times as hard and from another seed. In rev-vdW-DF2 its top was over 0.1 eV lower (about 14% of a typical barrier) in 24, and that much higher in 11. Only 10 of the lower ones were converged saddles that lead to the products, and those were at most 0.5 eV lower.", "As a test of the program alone, VASP made r²SCAN+rVV10 single points on the same structures for 1099 steps of smaller fragments without spin. Its barriers differed from our DFT code's by a mean 0.004 eV (0.6% of their mean size), and by at most 0.03."], "outcome": "The top is a saddle that was converged on DFT's forces, with a negative curvature along its mode. DFT relaxations from its two sides gave the structures before and after it. Those could stop at 0.05 eV/Å, so either may be a shelf and no true minimum.", "top_above_the_reactants_eV": {"rev-vdW-DF2": 2.28, "r²SCAN+rVV10": 2.2, "optB88-vdW": 2.17, "RPBE": 2.11, "range": "0.17 eV, 8% of their mean size (0.11 eV without RPBE)"}, "reaction_energy_eV": {"rev-vdW-DF2": 2.05, "r²SCAN+rVV10": 2.11, "optB88-vdW": 1.97, "RPBE": 1.93, "range": "0.18 eV, 9% of their mean size (0.14 eV without RPBE)", "signs": "agree"}, "rates": {"about": "By transition-state theory, at kT/h over the highest in free energy of the top and the two sides, with no tunnelling, diffusion or count of equivalent paths. Where two fragments meet, a constant is per site, and is to be multiplied by both coverages. The adsorbate's atoms vibrate harmonically on a rigid slab, with imaginary modes and those under 50 cm⁻¹ raised to that, which understates the entropy of what is loosely bound.", "°C": [200, 300, 400], "forward": {"rev-vdW-DF2_zero_point_change_to_the_top_eV": 0.01, "rev-vdW-DF2_prefactor_over_the_top_at_300_°C_per_s": "1.9e+12", "log10_rate_constant_per_s": {"rev-vdW-DF2": [-12.1, -7.8, -4.9], "r²SCAN+rVV10": [-11.3, -7.2, -4.3], "optB88-vdW": [-10.9, -6.9, -4.0], "RPBE": [-10.2, -6.3, -3.6], "range": [1.9, 1.5, 1.3], "range_without_RPBE": [1.2, 0.9, 0.9]}}, "backward": {"rev-vdW-DF2_zero_point_change_to_the_top_eV": -0.02, "rev-vdW-DF2_prefactor_over_the_top_at_300_°C_per_s": "5.5e+12", "log10_rate_constant_per_s": {"rev-vdW-DF2": [10.4, 10.8, 11.1], "r²SCAN+rVV10": [11.9, 12.1, 12.2], "optB88-vdW": [10.7, 11.1, 11.4], "RPBE": [11.0, 11.4, 11.6], "range": [1.5, 1.3, 1.1], "range_without_RPBE": [1.5, 1.3, 1.1]}}}, "in_rev-vdW-DF2": {"apart": {"Ti(NH)*": "Ti to 1 N and 4 Ti; N to 1 Ti", "Ti*": "Ti to 2 N and 2 Ti", "NH*": "N to 1 Ti"}, "along_the_path": {"before": {"eV_against_the_top_on_the_structures_mesh": -2.34, "parting_Ti1–N2_Å": 1.81, "bonded": "Ti to 1 N and 4 Ti; N to 1 Ti"}, "top": {"eV_against_the_top_on_the_structures_mesh": 0.0, "parting_Ti1–N2_Å": 4.05, "bonded": "Ti to 1 N and 4 Ti; N to 1 Ti"}, "after": {"eV_against_the_top_on_the_structures_mesh": -0.17, "parting_Ti1–N2_Å": 4.77, "bonded": "Ti to 1 N and 4 Ti; N to 1 Ti"}}, "at_the_top": {"bonds_to_the_slab_Å": {"Ti1–N(s)": [1.88], "Ti1–Ti(s)": [2.63, 2.65, 3.32, 3.35], "N2–Ti(s)": [1.73]}, "own_bonds_Å": {"N2–H3": 1.02}, "bader_charge_e": -0.27, "bader_charges_e": {"Ti1": 0.59, "N2": -1.21, "H3": 0.34}, "work_function_eV": {"clean": 3.17, "with_it": 3.37}, "d_band_centre_of_the_bonded_atoms_when_clean_eV": 0.79, "moment_of_the_cell_μB": 0.92, "largest_move_of_a_slab_atom_Å": 0.63, "wavenumbers_cm-1": "79i 141 155 163 302 459 474 759 3464", "structure_Å": "Ti1 0.00 0.00 1.78; N2 -0.88 -3.94 2.20; H3 -0.90 -4.01 3.22; Ti(s) -0.05 2.76 -0.11; Ti(s) 2.52 1.06 -0.11; Ti(s) -1.83 0.25 -0.12; Ti(s) 0.87 -1.57 -0.14; N(s) 0.36 0.60 0.03; Ti(s) -0.88 -3.94 0.48"}}, "run_times": ["a search for a fragment's poses with the learned potential PET-MAD (99 atoms): 201 s on 16 vCPUs (Intel Xeon).", "a search for a step's saddles with the learned potential PET-MAD (99 atoms): 505 s on 16 vCPUs (Intel Xeon).", "rev-vdW-DF2 search for a saddle and its ends in our DFT code, with the learned potential PET-MAD choosing the steps, 2 runs (99 atoms): 1,337 to 1,677 s each on 16 vCPUs (Intel Xeon).", "rev-vdW-DF2 relaxation of a slab in our DFT code (96 atoms): 72 s on 16 vCPUs (Intel Xeon).", "rev-vdW-DF2 single point on a slab in our DFT code, with a search for lower electronic states, 3 runs (96 to 99 atoms): 50 to 317 s each on 16 vCPUs (AMD EPYC, Intel Xeon).", "r²SCAN+rVV10 single point on a slab in our DFT code, with a search for lower electronic states, 2 runs (96 to 99 atoms): 131 to 1,551 s each on 16 vCPUs (AMD EPYC, Intel Xeon).", "optB88-vdW single point on a slab in our DFT code, with a search for lower electronic states, 2 runs (96 to 99 atoms): 105 to 1,307 s each on 16 vCPUs (Intel Xeon).", "RPBE single point on a slab in our DFT code, with a search for lower electronic states, 2 runs (96 to 99 atoms): 47 to 318 s each on 16 vCPUs (AMD EPYC, Intel Xeon).", "searches for saddles and their ends with a learned potential, and not DFT (99 atoms): 18 s on one shared H100.", "rev-vdW-DF2 force constants of an adsorbate by finite differences in our DFT code (99 atoms): 591 s on 16 vCPUs (Intel Xeon)."]}